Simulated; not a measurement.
{"conductor": "Al3Ti (D022)", "space_group": "I4/mmm (139)", "shape": "a free-standing wire along [100]", "atoms_in_the_bare_cut's_repeat": "Al6Ti2", "nominal_diameter_nm_at_r²SCAN's_lattice": 0.65, "series": ["The wires of Al3Ti (D022) along [100]"], "about": "The ballistic conductance counts the channels that are open along the current, with the atoms at rest. It's the most that this perfect periodic structure could pass, with ideal contacts, and isn't a resistivity: a real line conducts far less once it's longer than a mean free path, and roughness can scatter its surface's states most.", "method": "Plane-wave PAW DFT in VASP, in r²SCAN, PBEsol and RPBE, at 450 eV, with the datasets Al and Ti_pv, about 11 Å of vacuum and no dipole correction. The structure is r²SCAN's, and in PBEsol and RPBE it's scaled evenly to that method's own bulk volume, without being relaxed again. The self-consistent run, which gives the work function, has a Gaussian smearing of 0.06 eV, and k-points that span 60 Å or more. In its fixed potential we took the bands and their slopes at 69 k-points in r²SCAN, on a mesh that is 5 times as fine near the Fermi level. Our own script then continued each level linearly across its cell of that mesh, found the chemical potential at 300 K, and averaged the number of open channels over the electrons' energies. The bulk's values are calculated likewise, along the same direction. The nominal diameter and cross-section are those of a cylinder that holds the conductor's atoms at the bulk's mean volume for an atom. The excess energy is at 0 K, over as much of the bulk crystal as its atoms make. 1 fΩ m² is 10⁻¹⁵ Ω m², and one quantum is 77.5 µS.", "structure_found_by": "Of the round cuts of about this diameter through the crystal, we took the one that breaks the fewest bonds for its girth and keeps near the formula, by a count of bonds and not by DFT. It keeps r²SCAN's bulk lattice along its axis, in the shortest repeat. PBEsol relaxed all its atoms, both as cut and from a shaken start with no symmetry. The shaken one ended no lower, to within 5 meV, so r²SCAN then relaxed the other. Longer repeats and other packings weren't searched, so it needn't be the lowest form, and a real wire might reconstruct or break up. r²SCAN's relaxation has 0.1 eV of smearing, and k-points that span 80 Å or more. With those it also tried a start with parallel moments and one with mixed signs. The cell is 0.111 eV lower with moments, so it was relaxed again with them, and the other methods start from those. Each method's final run also started from larger moments, whose state is taken, with no further relaxation, if it's over 3 meV lower. r²SCAN was also searched again with its final run's settings, from parallel and mixed moments, and the lowest settled state is taken if it's over 3 meV lower, in that method alone and with no further relaxation. Another magnetic order may be lower still.", "tests": "Our sums gave free electrons' exact conductance within 1% in one, two and three dimensions, but they can miscount at a node or a small gap, usually upwards, unless the mesh there is very fine. Several metals' bulk conductances are within about 1% of those that a second code, our DFT code, gave by another method, and CoSi's and CuAl2's within 3%. A finer mesh moved most tested bulks' by at most about 1%. In six wires, of Cu, Ru, Mo, NiAl, CoSi and NbAs, a cutoff of 600 eV, 5 Å more vacuum or denser k-points in the self-consistent run moved r²SCAN's conductance by at most 1.3%, its excess energy by 0.2% and its work function by 0.09 eV (2%). Two other settings matter more. ", "lab_check": "The conductance hasn't been checked against measurements. The work functions missed our check, on 24 clean faces of ten elements, in films of 1.5 nm or more, against Derry, Kern and Worth's recommended values (as arXiv:1902.07811 quotes them). On average r²SCAN's were 0.28 eV (5.9%) off, PBEsol's 0.20 eV (4.2%) and RPBE's 0.41 eV (8.7%), mostly too low, where our mark was 5%. Their changes between faces were 38 to 43% off, against a mark of 35%, though about 89% had the right sign.", "doubts": ["Some of these results are doubtful; see the notes after them."], "results": {"r²SCAN": {"ballistic_conductance_along": {"[100]": {"in_quanta_of_2e2_over_h": 1.26, "per_area_of_the_cross_section_per_fOhm_m2": 0.299, "the_bulk's_per_fOhm_m2": 0.551, "over_the_bulk's": 0.542, "quanta_with_the_chemical_potential_shifted_by_eV": {"-0.2": 4.1, "-0.1": 2.7, "+0.1": 1.89, "+0.2": 1.78}, "percent_in_the_up_spin": 44, "conductivity_over_the_bulk's_if_all_states_had_one_lifetime": 0.494}}, "density_of_states_at_the_chemical_potential_per_eV_and_atom_of_the_conductor": 0.215, "the_bulk's_density_of_states": 0.395, "work_function_eV": 4.11, "excess_energy_eV_per_atom": 1.239, "excess_energy_per_nominal_surface_J_m2": 2.05, "moments_in_the_atoms'_spheres_muB": {"least": -0.04, "most": 1.31, "sum": 1.29}}, "PBEsol": {"lengths_scaled_by": 0.999, "ballistic_conductance_along": {"[100]": {"in_quanta_of_2e2_over_h": 2.71, "per_area_of_the_cross_section_per_fOhm_m2": 0.644, "the_bulk's_per_fOhm_m2": 0.55, "over_the_bulk's": 1.17, "quanta_with_the_chemical_potential_shifted_by_eV": {"-0.2": 2.84, "-0.1": 2.79, "+0.1": 2.49, "+0.2": 2.71}, "percent_in_the_up_spin": 46, "conductivity_over_the_bulk's_if_all_states_had_one_lifetime": 0.677}}, "density_of_states_at_the_chemical_potential_per_eV_and_atom_of_the_conductor": 0.95, "the_bulk's_density_of_states": 0.424, "work_function_eV": 4.04, "excess_energy_eV_per_atom": 1.276, "excess_energy_per_nominal_surface_J_m2": 2.11, "moments_in_the_atoms'_spheres_muB": {"least": -0.01, "most": 0.77, "sum": 0.82}}, "RPBE": {"lengths_scaled_by": 1.0133, "ballistic_conductance_along": {"[100]": {"in_quanta_of_2e2_over_h": 2.47, "per_area_of_the_cross_section_per_fOhm_m2": 0.571, "the_bulk's_per_fOhm_m2": 0.537, "over_the_bulk's": 1.06, "quanta_with_the_chemical_potential_shifted_by_eV": {"-0.2": 3.65, "-0.1": 2.86, "+0.1": 2.31, "+0.2": 2.3}, "percent_in_the_up_spin": 45, "conductivity_over_the_bulk's_if_all_states_had_one_lifetime": 0.674}}, "density_of_states_at_the_chemical_potential_per_eV_and_atom_of_the_conductor": 0.738, "the_bulk's_density_of_states": 0.438, "work_function_eV": 3.95, "excess_energy_eV_per_atom": 1.094, "excess_energy_per_nominal_surface_J_m2": 1.76, "moments_in_the_atoms'_spheres_muB": {"least": -0.01, "most": 1.03, "sum": 1.08}}}, "agreement_on_the_conductance_per_area": {"[100]": {"range_across_methods_as_percent_of_their_mean": 68, "it_is": "above the bulk's in some methods, and below it in others"}}, "inside_the_wire": {"about": "In r²SCAN. The shares of the conductance along [100] weigh each state by its projections on the atoms' spheres, which favour d orbitals.", "a_bond_joins_atoms_of_the_ideal_cut_within_A": 3.24, "percent_of_the_bulk's_bonds_lost": 44, "mean_change_in_a_bond's_length_percent": -3.1, "widest_distance_across_between_nuclei_A": 5.4, "percent_of_atoms_that_lost_a_bond": 100, "percent_of_the_conductance_on_those": 100}, "structure_in_r²SCAN": {"repeat_A": [[3.8223, 0.0, 0.0]], "currents'_directions": {"[100]": [1.0, 0.0, 0.0]}, "atoms_A": [["Al", 1.911, 4.52, 6.997], ["Ti", 0.0, 2.51, 7.046], ["Al", 0.0, 4.421, 9.062], ["Al", 1.911, 2.602, 8.945], ["Ti", 0.0, 6.421, 7.163], ["Al", 1.911, 6.299, 9.041], ["Al", 0.0, 4.491, 5.113], ["Al", 1.911, 2.537, 5.177]], "their_moments_muB": [-0.01, -0.07, -0.02, 0.02, 1.32, -0.04, 0.0, 0.02]}, "notes_on_the_results": {"doubts": ["It has moments in r²SCAN, unlike the bulk in these runs. r²SCAN tends to overestimate a metal's moments, so they may be too large or spurious.", "In r²SCAN the conductance changes by over half within 0.1 eV of the chemical potential, so a small error in the levels would move it much."]}, "run_times": ["r²SCAN relaxation of a bulk crystal, in VASP, 2 runs (4 atoms): 65 to 144 s each on 16 vCPUs (AMD EPYC).", "r²SCAN bands of a bulk crystal, in VASP (4 atoms): 1,360 s on 32 vCPUs (Intel Xeon).", "PBEsol relaxation of a bulk crystal, in VASP, 2 runs (4 atoms): 24 to 29 s each on 16 vCPUs (AMD EPYC, Intel Xeon).", "PBEsol bands of a bulk crystal, in VASP (4 atoms): 480 s on 32 vCPUs (AMD EPYC).", "RPBE relaxation of a bulk crystal, in VASP, 2 runs (4 atoms): 26 to 50 s each on 16 vCPUs (AMD EPYC).", "RPBE bands of a bulk crystal, in VASP (4 atoms): 1,020 s on 32 vCPUs (AMD EPYC).", "PBEsol relaxation of a wire, in VASP, 2 runs (8 atoms): 52 to 53 s each on 16 vCPUs (AMD EPYC).", "r²SCAN relaxation of a wire, in VASP, 2 runs (8 atoms): 327 to 1,448 s each on 16 vCPUs (AMD EPYC, Intel Xeon).", "r²SCAN single point of a wire, in VASP, 5 runs (8 atoms): 160 to 587 s each on 16 vCPUs (AMD EPYC, Intel Xeon).", "r²SCAN bands of a wire, in VASP (8 atoms): 888 s on 16 vCPUs (AMD EPYC).", "r²SCAN single point of a bulk crystal, in VASP (4 atoms): 206 s on 16 vCPUs (AMD EPYC).", "PBEsol bands of a wire, in VASP (8 atoms): 408 s on 16 vCPUs (AMD EPYC).", "PBEsol single point of a wire, in VASP (8 atoms): 68 s on 16 vCPUs (AMD EPYC).", "PBEsol single point of a bulk crystal, in VASP (4 atoms): 99 s on 16 vCPUs (AMD EPYC).", "RPBE bands of a wire, in VASP (8 atoms): 521 s on 16 vCPUs (AMD EPYC).", "RPBE single point of a wire, in VASP (8 atoms): 75 s on 16 vCPUs (AMD EPYC).", "RPBE single point of a bulk crystal, in VASP (4 atoms): 77 s on 16 vCPUs (AMD EPYC)."]}